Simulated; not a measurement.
{"formula": "Na2BaAl4Si4O16", "space_group": "Iba2", "property": "surface energy and band edges", "of": {"face": "(0 1 1)", "terminations": ["O, with 2 Al at 0.72 Å beneath it as cut", "O, with Al2O2 at 0.19 Å, O at 0.39 Å and O at 0.59 Å beneath it as cut"]}, "method": {"name": "r²SCAN on a slab", "program": "dft"}, "notes": ["The cut parts a slightly buckled plane of atoms, and a face that ends in the whole plane can have very different values.", "The cut breaks 6.0 Al–O (1.73 to 1.76 Å), 4.8 Na–O (2.37 to 2.70 Å), 2.4 Ba–O (2.75 to 2.90 Å) and 1.2 Si–O (1.63 Å) bonds per nm², for the two new faces together.", "The slab's two sides differ, so its energy and stress are their means, and any pair of numbers is in the order of the terminations.", "The slab is bare and stoichiometric. A learned potential (PET-OMat) chose its cut.", "The remaining notes are on the crystal's structure and ground state.", "The gap in r²SCAN is typically 20 to 30% too narrow, by our tests."], "caution": "Some of these results are doubtful; see the notes after them.", "structure": {"cell": {"a": 8.529, "b": 9.984, "c": 16.782}, "sites": [["Na", "8c", 0.0384, 0.1749, 0], ["Ba", "4a", 0, 0, 0.2502], ["Al", "8c", 0.0707, 0.3132, 0.3415], ["Al", "8c", 0.2223, 0.446, 0.0932], ["Si", "8c", 0.0775, 0.3062, 0.6582], ["Si", "8c", 0.2349, 0.4414, 0.9073], ["O", "8c", 0.0037, 0.2907, 0.7464], ["O", "8c", 0.0511, 0.3535, 0.0929], ["O", "8c", 0.0753, 0.3555, 0.9098], ["O", "8c", 0.122, 0.1513, 0.3737], ["O", "8c", 0.1269, 0.1552, 0.6309], ["O", "8c", 0.2137, 0.0116, 0.4968], ["O", "8c", 0.2229, 0.4119, 0.655], ["O", "8c", 0.2241, 0.4294, 0.3484]], "relaxed_in": "r²SCAN", "starting_structure": "a measured one from the Crystallography Open Database", "slab": {"atoms": 162, "thickness_A": 25.7, "surface_cell": {"a": 8.53, "b": 10.65, "gamma": 66.4}}}, "values": {"mean_surface_energy_J_per_m2": null, "ionisation_energy_eV": null, "electron_affinity_eV": null}, "ground_state": {"method": "r²SCAN", "program": "dft", "energy_above_hull_meV_per_atom": 0, "magnetic_order": "none"}, "notes_on_the_results": {"notes": ["As cut, the slab has an electric field inside, from a polar cut or from charge that passes between its sides, and it wasn't relaxed. Another termination of this face needn't have one. Such a field tilts a slab's levels, and makes its energy depend on its thickness. So its figures are unreliable, and none is given as a value."], "on_the_method": {"known_error": "None applies, since it gives no value."}}, "run_times": {"this_property": ["The learned potential PET-OMat, first guess at the structure, which DFT may not use (54 atoms): 16 s on 4 vCPUs (AMD EPYC).", "The learned potential PET-OMat, screening and relaxations of candidate slabs, 6 runs: from 3.3 min (at most 128 atoms, 1 face) to 15 min (at most 200 atoms, 8 faces) on 16 vCPUs, summing to 42 min.", "r²SCAN relaxation in a fixed cell, 4 runs (cell with vacuum): from 51 s (108 atoms, 4 k-points, 7 steps) to 6.0 min (162 atoms, 4 k-points, 10 steps) on 16 vCPUs, summing to 10 min.", "r²SCAN single point, 22 runs: from 12 s (54 atoms, 3×3×3 k-mesh) to 22 min (162 atoms, 36 k-points, cell with vacuum) on 16 vCPUs, summing to 93 min.", "r²SCAN single point, 2 runs (54 atoms): 75 s (18 k-points) and 84 s (16 k-points) on 4 vCPUs (Intel Xeon).", "r²SCAN single point with band energies, 3 runs: from 8 s (54 atoms, 16 k-points, bands at 1 k-point) to 12 min (270 atoms, 6 k-points, bands at 12 k-points, cell with vacuum) on 16 vCPUs, summing to 18 min.", "r²SCAN single point with band energies (54 atoms, 12 k-points, bands at 1 k-point): 35 s on 4 vCPUs (Intel Xeon).", "HSE06 single point (54 atoms, 12 k-points): 43 s on 32 vCPUs (Intel Xeon).", "HSE06 single point (162 atoms, 2 k-points, cell with vacuum): 4.0 min on 16 vCPUs (Intel Xeon).", "Together these used 45 vCPU-hours.", "These runs were for 6 cuts of its faces together."]}}